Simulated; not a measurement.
{"formula": "SrLaAgS3", "space_group": "Cmcm", "property": "lattice thermal conductivity", "of": {"temperature_K": 300}, "method": {"name": "harmonic phonons by finite displacements in r²SCAN+rVV10", "program": "Our DFT code for the forces and phonopy 4.13 for the interpolation, with our own scripts for the force constants and sums", "known_error": "In our tests of r²SCAN, 11 of 136 crystals with a measured structure had an imaginary mode, and in 7 crystals whose lowest mode was at 20i to 73i cm⁻¹, VASP's lay within 9 cm⁻¹ of it."}, "notes": ["Wavevectors q are in the reciprocal axes of the conventional cell. After ≡ comes the shortest equivalent one.", "The remaining notes are on the crystal's structure and ground state.", "r²SCAN+rVV10 puts Cu's and Ag's filled d levels too high, so such a compound's gap is typically 0.6 to 1.1 eV too narrow, and can close."], "structure": {"cell": {"a": 4.14, "b": 13.256, "c": 10.737}, "sites": [["Ag", "4c", 0, 0.4768, 0.25], ["Sr", "4c", 0, 0.7522, 0.25], ["La", "4a", 0, 0, 0], ["S", "4c", 0, 0.0903, 0.25], ["S", "8f", 0, 0.3571, 0.0689]], "relaxed_in": "r²SCAN+rVV10", "starting_structure": "a calculated one from the Open Quantum Materials Database"}, "values": {"conductivity_W_per_m_K": null}, "ground_state": {"method": "r²SCAN+rVV10", "program": "our DFT code", "energy_above_hull_meV_per_atom": 44, "magnetic_order": "none"}, "notes_on_the_results": {"notes": ["No conductivity was calculated, since the Boltzmann equation needs every phonon to be real.", "There are imaginary modes at 1 of the 6 wavevectors that were calculated. The lowest calculated mode is 33i cm⁻¹ at the zone-boundary point q = (1, 0, 0) ≡ (0, 1, 0). It has 45% of its kinetic energy on Sr, 27% on La and 18% on S, and moves the atoms mostly along c. Sr moves furthest. So the crystal would distort at 0 K, unless zero-point motion prevents it. Heat can make such a structure stable, which harmonic phonons can't show."]}, "run_times": {"this_property": ["Our DFT code, r²SCAN+rVV10 single point (12 atoms, 96 k-points): 38 s on 4 vCPUs (Intel Xeon).", "Our DFT code, r²SCAN+rVV10 single point, 56 runs: from 6 s (12 atoms, 96 k-points) to 60 s (24 atoms, 48 k-points) on 16 vCPUs, summing to 29 min.", "Our DFT code, r²SCAN DFPT permittivity and Born charges with their ground state (12 atoms, 81 k-points, further k-points of its own for the field's response): 17 s on 16 vCPUs (AMD EPYC).", "phonopy, phonon spectrum and thermal properties from given force constants (12 atoms): 3 s on 4 vCPUs (AMD EPYC).", "phonopy, phonon density of states from given force constants (12 atoms): 2 s on 4 vCPUs (AMD EPYC).", "Together these used 8.0 vCPU-hours."]}}